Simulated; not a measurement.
{"formula": "V2CrGe6", "space_group": "C222", "property": "orbital make-up of the electronic states", "method": {"name": "r²SCAN, with Löwdin's projections of the states", "program": "our DFT code", "known_error": "In our tests on 61 crystals, our DFT code and VASP agreed within 0.05 eV on a centre and 1 point on a share nine times in ten, but another choice of orbitals often changes a share by 10 to 60% of itself, and typically moves a centre by 0.1 eV, or by 0.3 for an early metal's d and 0.7 for a metal's p."}, "notes": ["Our DFT code projects the states on free atoms' orbitals, made orthogonal by Löwdin's method, and our own script averages over energy, so counts and shares are approximate.", "A shell's centre is the mean energy of the middle 80% of its filled states, over all its element's atoms, and its marks are the means around their 10% and 90% points. Its count includes its share of the bonds, so a formally empty shell has one too.", "Energies are from the Fermi level, and states are counted down to −17 eV. A shell may have gaps between its marks, so its centre is a mean and needn't be a level. Weight in a distant band can pull a mark far out, and the centre too.", "Densities of states are of both spins, and are converged to about 5%, except beside narrow peaks and in dips. Those at the Fermi level are averaged over about 0.1 eV, so beside a steep edge they take in its tail.", "The rest of the states lies in shells that aren't named, such as most elements' outer s, or in no orbital, as between the atoms. Most metals' empty p shells aren't projected on, so their neighbours' counts and shares take in part of that weight.", "The remaining notes are on the crystal's structure and ground state.", "r²SCAN puts the magnetic metals Cr, Fe and Co too low in energy beside many of their compounds, so one that has been made can seem unstable, most of all where that element is among its competing phases.", "r²SCAN can give a metal moments that are too large, or that the real one lacks, and can choose the wrong order."], "structure": {"cell": {"a": 4.746, "b": 8.313, "c": 6.626}, "sites": [["V", "4k", 0.25, 0.25, 0.6715], ["Cr", "2a", 0, 0, 0], ["Ge", "4g", 0, 0.3361, 0], ["Ge", "8l", 0.2497, 0.0855, 0.3355]], "relaxed_in": "r²SCAN", "starting_structure": "a calculated one from the Alexandria database"}, "values": {"filled_shells": {"V 3d": {"electrons_per_atom": 4.1, "centre_eV": -1.81, "lower_mark_eV": -5.3, "upper_mark_eV": -0.4}, "Cr 3d": {"electrons_per_atom": 5.2, "centre_eV": -2.16, "lower_mark_eV": -5.2, "upper_mark_eV": -0.6}, "Ge 4s": {"electrons_per_atom": 1.4, "centre_eV": -8.88, "lower_mark_eV": -12.8, "upper_mark_eV": -3.2}, "Ge 4p": {"electrons_per_atom": 2.7, "centre_eV": -4.53, "lower_mark_eV": -10.3, "upper_mark_eV": -1.5}}, "states_at_the_fermi_level_per_eV_per_atom": 0.23, "mean_states_per_eV_per_atom_in_ranges_from_the_fermi_level": {"−1.5 to 0 eV": 0.55, "−0.3 to 0 eV": 0.28, "0 to 0.3 eV": 0.26, "0 to 1.5 eV": 0.61}, "shares_at_the_fermi_level_percent": {"V 3d": 58, "Cr 3d": 19, "Ge 4p": 17, "Ge 4s": 4, "the rest": 2}, "states_at_the_fermi_level_per_eV_per_atom_of_its_element": {"V 3d": 0.61, "Cr 3d": 0.4, "Ge 4s": 0.012, "Ge 4p": 0.057}}, "ground_state": {"method": "r²SCAN", "program": "our DFT code", "energy_above_hull_meV_per_atom": 120, "magnetic_order": "ferromagnetic"}, "notes_on_the_results": {"notes": ["Within 1.5 eV of the Fermi level the density of states, per eV and atom and averaged over about 0.1 eV, is highest (0.93) at +1.35 eV. Within 1.5 eV of the Fermi level it is lowest (0.22) at +0.10 eV."]}, "run_times": {"this_property": ["Our DFT code, r²SCAN single point with density of states (9 atoms, 486 k-points, 2,560-point k-mesh for the density of states, spin-polarised): 3.9 min on 16 vCPUs (Intel Xeon)."]}}